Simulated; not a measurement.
{"material": "amorphous SiO₂/largely crystalline HfO₂ with an oxide layer of 50% Al and 50% Lu", "family": "dipole layers between amorphous silica and largely crystalline hafnia", "design": {"dopant": "Al", "codopant": "Lu", "share": 50}, "added_cations_1e14_per_cm2": {"Al": 3.63, "Lu": 3.63}, "method": "Learned potentials made this structure. NEP89 quenched the two films, and PET-MAD relaxed them, and then, with every mass set to 25 u, melted the middle of the stack at 5000 K, held it at 3200 K for 4.5 ps, cooled it to 1400 K in 9 ps and then to 100 K, and relaxed it. r²SCAN at 500 eV (PAW, Γ point, dipole correction) then relaxed it for up to 12 steps, towards 0.12 eV/Å. Atoms tagged 0 stayed where the potentials put them, and those tagged 2 moved as one body. The undoped stacks' and crystalline oxides' values were calculated beforehand in the DFT code, with the same PAW files. A threshold shift is the vacuum step of a blank, which is the same stack with a layer of HfO₂, less this stack's.", "check_against_measurements": "This method missed its check: for six elements, differences between mean shifts were 0.32 V off, where 0.25 was allowed and predicting no change gives 0.44. That supports a large change's direction, and not its size. The other quantities are unchecked. Measured with Al alone, in other stacks: +40 mV for each 10¹⁴/cm² (Suarez-Segovia et al., IEEE Electron Device Letters), and +0.12 V for 0.56 nm of its oxide (Zheng et al., IEEE Transactions on Electron Devices, 2022). No measured shift was compared for Lu.", "limits": "There is no silicon channel, gate metal or fixed charge, and the layer was put at the interface by hand. The potentials have no explicit long-range electrostatics. PET-MAD's energies favour large dipoles more than r²SCAN's do, so it probably exaggerates differences between layers. The slab's free faces can set its gap. The melt's height is fixed by an assumed volume for each oxide, which the added thickness mostly repeats.", "note": "This is one small glass. Its step scatters from glass to glass by 0.6 to 1.2 V, depending on the layer, so only the mean of many is a prediction. A state's shares are as the DFT code divides it among the atoms, and another division would give other shares.", "zero_of_the_shifts": "The blank only adds HfO₂ to HfO₂, which should shift nothing, yet its vacuum step lies 0.26 ± 0.05 V from that of the stack with no layer, for an unknown cause. So the zero of these shifts is unsure by about that much, and those from the blank were mostly more negative than the measured ones. This layer's mean shift is negative from the blank and positive from the stack with no layer, so the calculation doesn't show which way it moves a threshold.", "threshold_shift_of_all_cells_V": {"mean": -0.135, "standard_error": 0.084, "cells": 128, "mean_from_the_stack_with_no_layer": 0.13}, "r2SCAN": {"vacuum_step_hafnia_less_silica_eV": -1.658, "slab_gap_eV": 4.256, "highest_filled_state_shares": {"O": 0.95, "Si": 0.0, "Hf": 0.04, "Al": 0.0, "Lu": 0.0}, "lowest_empty_state_shares": {"O": 0.52, "Si": 0.01, "Hf": 0.42, "Al": 0.01, "Lu": 0.04}, "threshold_shift_V": 0.065, "largest_force_left_eV_per_angstrom": 0.096, "dopants": {"Al": {"effective_coordination_number": 3.96, "oxygen_bond_angstrom": 1.779, "share_of_its_oxygens_on_Si": 0.56, "share_of_its_oxygens_on_Hf": 0.5}, "Lu": {"effective_coordination_number": 5.59, "oxygen_bond_angstrom": 2.232, "share_of_its_oxygens_on_Si": 0.26, "share_of_its_oxygens_on_Hf": 0.78}}, "Si_O_Si_bridges": 41, "oxygens_on_one_Si": 14, "O_O_bonds": 0}, "structure_from_the_learned_potentials": {"cell_angstrom": [10.5, 10.5, 28.0], "elements": "O O O Si O Si O Si O O O Si Si O Si O Si O O Si O O O Si Si O O O Si Si O Si O Si O Si O Si O Si O O Si O Si O O O O Si O O O O O O O O O O Si O Si O Si O O O O O Si O O O O O Hf O Hf Hf Hf Hf O O O O Hf O O Hf O O Hf O O Hf O O Hf O O O Hf O O O O Hf O Hf Hf O O O Hf O Hf O Hf O Hf O O Hf O O O O O O O O O O Hf Hf O Hf O Hf O O Hf O Al O O Lu Lu O O O Lu O O O O Lu O Al O O Al Al", "tags": "00010110010111000001011011011100011010101001101101001010110000110101000111112111221121212222221222112111212122122211121211122221211211212212211211111111111111111111", "positions_angstrom": [[5.747, 2.725, 7.384], [1.735, 3.892, 5.416], [0.318, 4.396, 7.562], [6.266, 3.069, 8.891], [6.294, 5.914, 7.244], [4.611, 4.593, 11.196], [8.817, 4.988, 12.592], [0.259, 4.372, 5.935], [9.318, 0.576, 5.154], [4.209, 3.944, 14.786], [5.131, 6.697, 5.148], [0.493, 0.145, 10.777], [0.546, 4.968, 9.08], [1.723, 1.204, 11.014], [8.843, 1.992, 5.814], [10.344, 5.91, 5.531], [7.461, 5.685, 8.346], [9.013, 8.357, 5.794], [1.593, 8.544, 7.518], [5.899, 7.272, 10.552], [6.5, 4.325, 5.193], [5.456, 8.616, 9.706], [10.394, 10.254, 12.213], [5.953, 2.95, 5.795], [1.448, 8.118, 9.084], [4.652, 6.179, 10.751], [3.918, 0.04, 8.381], [7.065, 6.49, 9.698], [8.472, 4.834, 14.171], [4.174, 8.906, 8.759], [9.634, 3.344, 5.324], [9.035, 6.769, 5.996], [1.346, 0.962, 8.186], [9.772, 9.961, 13.669], [5.863, 1.983, 12.207], [6.416, 5.857, 5.615], [0.661, 9.202, 10.003], [2.049, 9.017, 6.035], [6.723, 1.731, 9.662], [10.226, 0.905, 8.217], [5.41, 4.727, 12.626], [4.352, 7.884, 7.487], [3.193, 3.701, 6.144], [0.885, 6.582, 9.15], [5.366, 4.939, 14.235], [0.735, 9.336, 5.178], [2.957, 8.292, 9.639], [3.355, 3.598, 11.744], [9.304, 1.963, 7.383], [7.099, 1.591, 11.254], [8.743, 6.346, 7.568], [9.842, 10.011, 7.49], [9.302, 0.302, 19.066], [4.4, 3.028, 5.23], [6.482, 7.818, 11.956], [3.531, 5.275, 6.625], [5.209, 3.82, 9.894], [9.747, 4.687, 10.094], [7.236, 1.981, 5.479], [2.794, 10.474, 6.143], [9.833, 9.723, 5.89], [7.792, 6.409, 5.04], [9.364, 3.923, 11.467], [8.321, 2.709, 11.446], [3.943, 6.858, 6.251], [9.912, 0.941, 9.806], [7.516, 4.09, 8.663], [5.26, 6.441, 14.867], [2.828, 7.73, 5.437], [3.059, 2.506, 7.266], [2.815, 0.906, 7.495], [7.517, 0.092, 11.628], [3.85, 6.881, 17.593], [1.044, 4.736, 14.605], [3.104, 1.624, 16.731], [8.978, 6.144, 14.993], [0.55, 5.629, 22.529], [0.505, 2.809, 17.242], [0.655, 6.58, 15.472], [1.884, 0.254, 15.627], [2.301, 8.293, 21.425], [7.549, 5.63, 22.529], [7.948, 3.02, 17.044], [8.589, 8.809, 13.619], [7.551, 6.882, 20.946], [5.822, 8.238, 19.296], [9.3, 8.293, 21.427], [4.956, 0.219, 18.014], [7.548, 4.158, 21.142], [5.797, 3.042, 21.431], [0.549, 9.408, 21.142], [9.298, 4.482, 22.957], [7.551, 0.377, 22.535], [7.548, 1.631, 20.954], [2.498, 7.004, 15.126], [0.55, 0.376, 22.536], [5.804, 9.73, 22.957], [2.3, 4.48, 22.959], [4.051, 2.014, 18.568], [0.3, 7.875, 17.059], [7.552, 9.411, 21.138], [3.85, 3.92, 17.792], [7.492, 6.94, 18.846], [5.395, 8.462, 16.397], [5.794, 1.674, 22.908], [7.977, 0.304, 16.796], [2.298, 6.922, 22.897], [9.538, 4.098, 17.622], [5.799, 6.925, 22.899], [4.048, 5.629, 22.527], [5.002, 10.373, 15.704], [4.046, 4.156, 21.139], [9.298, 9.728, 22.96], [9.301, 1.672, 22.908], [0.712, 6.787, 18.813], [9.245, 5.714, 18.733], [7.862, 1.771, 15.438], [2.297, 1.67, 22.91], [9.446, 9.386, 17.633], [5.797, 4.484, 22.953], [4.093, 8.821, 18.37], [0.675, 0.101, 17.33], [9.397, 8.176, 19.301], [2.297, 3.039, 21.434], [0.549, 6.881, 20.944], [4.05, 6.882, 20.944], [2.302, 9.727, 22.955], [6.198, 9.514, 14.225], [9.302, 6.923, 22.901], [3.594, 0.327, 14.353], [2.303, 8.359, 19.268], [0.549, 1.629, 20.952], [1.524, 2.093, 14.61], [6.147, 5.569, 18.718], [9.298, 3.042, 21.433], [4.11, 5.474, 18.993], [4.046, 1.63, 20.952], [5.802, 8.293, 21.425], [9.376, 2.896, 19.255], [4.052, 0.377, 22.535], [4.054, 9.409, 21.141], [2.246, 2.334, 19.361], [0.456, 1.51, 18.812], [0.55, 4.156, 21.142], [0.398, 3.249, 13.954], [9.102, 0.835, 14.214], [2.146, 5.539, 19.321], [7.544, 1.566, 18.738], [4.296, 2.183, 13.475], [5.79, 2.694, 19.311], [0.324, 3.345, 12.133], [5.911, 1.634, 15.161], [7.124, 7.78, 15.198], [0.468, 9.524, 14.695], [1.693, 4.05, 9.712], [0.732, 5.378, 17.075], [7.965, 7.971, 17.117], [2.34, 3.658, 16.206], [6.931, 4.519, 14.603], [4.014, 7.37, 15.879], [9.216, 3.427, 14.646], [3.186, 9.354, 16.476], [7.081, 9.301, 12.668], [1.832, 2.958, 11.029]]}, "structure_after_r2SCAN": {"cell_angstrom": [10.5, 10.5, 28.0], "elements": "O O O Si O Si O Si O O O Si Si O Si O Si O O Si O O O Si Si O O O Si Si O Si O Si O Si O Si O Si O O Si O Si O O O O Si O O O O O O O O O O Si O Si O Si O O O O O Si O O O O O Hf O Hf Hf Hf Hf O O O O Hf O O Hf O O Hf O O Hf O O Hf O O O Hf O O O O Hf O Hf Hf O O O Hf O Hf O Hf O Hf O O Hf O O O O O O O O O O Hf Hf O Hf O Hf O O Hf O Al O O Lu Lu O O O Lu O O O O Lu O Al O O Al Al", "tags": "00010110010111000001011011011100011010101001101101001010110000110101000111112111221121212222221222112111212122122211121211122221211211212212211211111111111111111111", "positions_angstrom": [[5.747, 2.725, 7.384], [1.735, 3.892, 5.416], [0.318, 4.396, 7.562], [6.293, 3.056, 8.867], [6.294, 5.914, 7.244], [4.701, 4.62, 11.132], [9.009, 5.02, 12.477], [0.259, 4.372, 5.935], [9.318, 0.576, 5.154], [4.464, 3.992, 14.633], [5.131, 6.697, 5.148], [0.653, 0.194, 10.692], [0.621, 4.987, 9.043], [1.899, 1.243, 10.858], [8.843, 1.992, 5.814], [10.344, 5.91, 5.531], [7.461, 5.685, 8.346], [9.013, 8.357, 5.794], [1.593, 8.544, 7.518], [5.954, 7.296, 10.524], [6.5, 4.325, 5.193], [5.492, 8.635, 9.686], [10.712, 10.286, 12.172], [5.953, 2.95, 5.795], [1.488, 8.121, 9.075], [4.703, 6.211, 10.721], [3.918, 0.04, 8.381], [7.109, 6.498, 9.688], [8.729, 4.838, 14.055], [4.197, 8.913, 8.753], [9.634, 3.344, 5.324], [9.035, 6.769, 5.996], [1.346, 0.962, 8.186], [9.973, 10.009, 13.559], [5.976, 1.902, 12.09], [6.416, 5.857, 5.615], [0.71, 9.234, 9.947], [2.049, 9.017, 6.035], [6.816, 1.719, 9.583], [10.226, 0.905, 8.217], [5.65, 4.703, 12.465], [4.352, 7.884, 7.487], [3.193, 3.701, 6.144], [0.915, 6.599, 9.142], [5.636, 4.947, 14.07], [0.735, 9.336, 5.178], [2.992, 8.287, 9.639], [3.454, 3.652, 11.712], [9.304, 1.963, 7.383], [7.235, 1.57, 11.158], [8.743, 6.346, 7.568], [9.842, 10.011, 7.49], [9.676, 0.351, 18.787], [4.4, 3.028, 5.23], [6.61, 7.834, 11.894], [3.531, 5.275, 6.625], [5.216, 3.807, 9.83], [9.82, 4.661, 10.008], [7.236, 1.981, 5.479], [2.794, 10.474, 6.143], [9.833, 9.723, 5.89], [7.792, 6.409, 5.04], [9.487, 3.9, 11.38], [8.404, 2.728, 11.404], [3.943, 6.858, 6.251], [9.981, 0.975, 9.815], [7.516, 4.09, 8.663], [5.558, 6.463, 14.657], [2.828, 7.73, 5.437], [3.059, 2.506, 7.266], [2.815, 0.906, 7.495], [7.738, 0.086, 11.466], [4.173, 6.887, 17.339], [1.336, 4.749, 14.374], [3.426, 1.639, 16.471], [9.24, 6.133, 14.886], [0.941, 5.67, 22.248], [0.811, 2.804, 16.936], [0.978, 6.593, 15.234], [2.204, 0.272, 15.42], [2.692, 8.334, 21.144], [7.939, 5.671, 22.248], [8.246, 3.088, 16.828], [8.839, 8.82, 13.441], [7.941, 6.923, 20.665], [6.211, 8.269, 19.03], [9.69, 8.334, 21.146], [5.273, 0.235, 17.76], [7.938, 4.199, 20.861], [6.187, 3.083, 21.15], [0.939, 9.449, 20.861], [9.688, 4.523, 22.676], [7.941, 0.418, 22.254], [7.938, 1.672, 20.673], [2.8, 7.042, 14.867], [0.94, 0.418, 22.255], [6.194, 9.771, 22.676], [2.69, 4.521, 22.678], [4.423, 2.049, 18.303], [0.666, 7.873, 16.816], [7.942, 9.452, 20.857], [4.225, 3.945, 17.533], [7.88, 6.978, 18.571], [5.72, 8.471, 16.215], [6.185, 1.715, 22.627], [8.28, 0.377, 16.56], [2.688, 6.963, 22.616], [9.872, 4.129, 17.331], [6.19, 6.966, 22.618], [4.438, 5.67, 22.246], [5.293, 10.384, 15.495], [4.436, 4.197, 20.858], [9.688, 9.77, 22.679], [9.691, 1.713, 22.627], [1.111, 6.796, 18.549], [9.619, 5.75, 18.441], [8.071, 1.84, 15.233], [2.687, 1.711, 22.629], [9.837, 9.422, 17.362], [6.187, 4.525, 22.672], [4.474, 8.833, 18.126], [1.11, 0.099, 17.168], [9.787, 8.224, 19.028], [2.688, 3.08, 21.153], [0.939, 6.922, 20.663], [4.44, 6.923, 20.663], [2.692, 9.768, 22.674], [6.487, 9.554, 14.062], [9.692, 6.964, 22.62], [3.862, 0.269, 14.13], [2.675, 8.374, 19.007], [0.94, 1.67, 20.671], [1.869, 2.107, 14.341], [6.535, 5.621, 18.404], [9.688, 3.083, 21.152], [4.49, 5.496, 18.724], [4.437, 1.672, 20.671], [6.192, 8.334, 21.144], [9.758, 2.959, 18.981], [4.442, 0.418, 22.254], [4.444, 9.45, 20.86], [2.622, 2.396, 19.072], [0.825, 1.556, 18.549], [0.94, 4.198, 20.861], [0.676, 3.254, 13.788], [9.275, 0.904, 13.987], [2.534, 5.536, 19.085], [7.925, 1.612, 18.472], [4.424, 2.189, 13.353], [6.157, 2.729, 19.039], [0.457, 3.316, 11.995], [6.12, 1.679, 14.998], [7.419, 7.797, 15.002], [0.599, 9.606, 14.669], [1.816, 4.111, 9.64], [1.138, 5.383, 16.833], [8.331, 8.045, 16.864], [2.658, 3.71, 16.006], [7.188, 4.487, 14.449], [4.302, 7.422, 15.64], [9.516, 3.46, 14.52], [3.506, 9.334, 16.23], [7.314, 9.306, 12.506], [1.978, 2.992, 10.921]]}, "run_times": ["melt and quench of 2 cells with the learned potential PET-MAD, 64 runs (164 atoms): 1,995 to 9,779 s each on 4 vCPUs (AMD EPYC, Intel Xeon).", "r²SCAN relaxation, 128 runs (164 atoms): 112 to 1,323 s each on 16 vCPUs (AMD EPYC, Intel Xeon).", "HSE06 single point, 4 runs (164 atoms): 465 to 847 s each on 16 vCPUs (AMD EPYC, Intel Xeon)."]}